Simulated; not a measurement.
{"formula": "FrLa(CO3)2", "space_group": "C2/c", "property": "refractive index and optical absorption", "method": {"name": "r²SCAN by independent particles, moved to HSE06's gap, without excitons, local fields, phonons or spin–orbit coupling", "program": "dft", "known_error": "In our tests on 54 crystals with direct gaps over 1.2 eV, it missed the refractive index measured below the gap by 3% on average, while Abbe numbers were about a quarter too high, and absorption near the edge was often only half the measured."}, "notes": ["r²SCAN misplaces the f levels of La, so the transitions from or to them are unreliable.", "The onsets share the error of HSE06's gap. In our tests on 19 crystals other than halides to which it gave over 6 eV, HSE06 missed the measured gap, mostly an edge of absorption, by 0.65 eV on average, and was usually too narrow.", "Coordinates of k are in the reciprocal axes of the conventional cell.", "The remaining notes are on the crystal's structure and ground state.", "Nearly all the compounds of Fr from which the hull is built are copies of like elements' compounds, so a missing competing phase is likelier than usual.", "The gap in r²SCAN is typically 20 to 30% too narrow, by our tests."], "values": {"refractive_index_at_long_wavelengths": 1.68, "electronic_permittivity": 2.82, "refractive_index_at_589_nm": 1.7, "refractive_index_at_589_nm_by_polarisation": {"at 20° from c": 1.64, "along b": 1.71, "at 41° from a": 1.74}, "birefringence_at_long_wavelengths": 0.093, "birefringence_at_589_nm": 0.097, "abbe_number": 55, "onset_of_direct_absorption_at_1_per_μm_eV": 6.28, "onset_above_band_gap_eV": 0.27, "onset_of_direct_absorption_at_10_per_μm_eV": 6.76, "direct_absorption_at_589_nm_per_μm": 0, "efficiency_of_an_ideal_solar_cell_0.5_μm_thick_by_direct_absorption_percent": 0.0}, "structure": {"cell": {"a": 9.394, "b": 9.705, "c": 7.637, "beta": 111.59}, "sites": [["Fr", "4e", 0, 0.1039, 0.25], ["La", "4e", 0, 0.6017, 0.25], ["C", "8f", 0.221, 0.3782, 0.2424], ["O", "8f", 0.0897, 0.3836, 0.1017], ["O", "8f", 0.1798, 0.2135, 0.749], ["O", "8f", 0.2556, 0.0309, 0.628]], "relaxed_in": "r²SCAN", "starting_structure": "a guess, made by putting other elements into another crystal's structure, with its cell estimated from like compounds, by learned potentials and a fit to DFT's volumes"}, "ground_state": {"method": "r²SCAN", "program": "dft", "energy_above_hull_meV_per_atom": 0, "magnetic_order": "none"}, "notes_on_the_results": {"notes": ["Every transition is moved up by 1.25 eV, which makes the least direct gap 6.01 eV, as in HSE06. That is also its band gap.", "The transition across r²SCAN's least direct gap, at the zone-boundary point k = (0, 1, 0), is forbidden or nearly so: its Kane energy 2|p|²/m is under 0.01 eV. The first transition at that point whose mean Kane energy is 1 eV or more lies 1.05 eV higher.", "Some polarisation reaches 1 per μm at 6.26 eV, and at 6.35 eV all of them do, a spread of 0.09 eV. The first polarisation lies at 50° from c and the last at 33° from a, 85° apart.", "Up to 13 eV, the mean ε₂, smoothed by 0.1 eV, has peaks of 2.9 at 8.8 eV, 2.2 at 10.7 eV and 2.4 at 12.4 eV."]}, "run_times": {"this_property": ["HSE06 single point with band energies (20 atoms, 18 k-points, bands at 4 k-points): 10 s on 16 vCPUs (AMD EPYC).", "r²SCAN single point with independent-particle optics, 2 runs (20 atoms, 48 k-points): 41 s (1 k-point for the optics, 65 empty bands) and 7.9 min (91 empty bands, k·p interpolation between the k-points) on 4 vCPUs (Intel Xeon).", "Together these used 37 vCPU-minutes."]}}